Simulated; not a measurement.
{"formula": "Rb4HgF6", "space_group": "R-3c", "property": "orbital make-up of the electronic states", "method": {"name": "r²SCAN, with Löwdin's projections of the states", "program": "our DFT code", "known_error": "In our tests on 61 crystals, our DFT code and VASP agreed within 0.05 eV on a centre and 1 point on a share nine times in ten, but another choice of orbitals often changes a share by 10 to 60% of itself, and typically moves a centre by 0.1 eV, or by 0.3 for an early metal's d and 0.7 for a metal's p."}, "notes": ["Our DFT code projects the states on free atoms' orbitals, made orthogonal by Löwdin's method, and our own script averages over energy, so counts and shares are approximate.", "A shell's centre is the mean energy of the middle 80% of its filled states, over all its element's atoms, and its marks are the means around their 10% and 90% points. Its count includes its share of the bonds, so a formally empty shell has one too.", "What a shell has below the lowest energy that is counted, as in the 2s bands of N, O and F, is left out, so its count can be short.", "Energies are from the valence-band top, and states are counted down to −12 eV, or −17 for Rb 4p and Hg 5d. A shell may have gaps between its marks, so its centre is a mean and needn't be a level. Weight in a distant band can pull a mark far out, and the centre too.", "The shares of the highest filled and the lowest empty state are means over any states that are degenerate with them. Those within 0.3 eV can differ, since a flatter band nearby can outweigh that state.", "These states are calculated without spin–orbit coupling, which would split Hg 5d and Rb 4p.", "The remaining notes are on the crystal's structure and ground state.", "The gap of a halide in r²SCAN is typically 25 to 35% too narrow, by our tests."], "caution": "Some of these results are doubtful; see the notes after them.", "structure": {"cell": {"a": 10.728, "c": 13.456}, "sites": [["Rb", "6a", 0, 0, 0.25], ["Rb", "18e", 0.3666, 0, 0.25], ["Hg", "6b", 0, 0, 0], ["F", "36f", 0.0255, 0.1869, 0.3993]], "relaxed_in": "r²SCAN", "starting_structure": "a calculated one from the Alexandria database"}, "values": {"filled_shells": {"Rb 4p": {"electrons_per_atom": 6.0, "centre_eV": -8.09, "lower_mark_eV": -8.4, "upper_mark_eV": -7.9}, "Hg 5d": {"electrons_per_atom": 9.9, "centre_eV": -3.86, "lower_mark_eV": -4.5, "upper_mark_eV": -0.6}, "F 2p": {"electrons_per_atom": 5.8, "centre_eV": -1.51, "lower_mark_eV": -3.0, "upper_mark_eV": -0.7}}, "shares_within_0.3_eV_of_the_valence_band_top_percent": {"F 2p": 71, "Hg 5d": 27, "the rest": 2}, "shares_within_0.3_eV_of_the_conduction_band_bottom_percent": {"F 2p": 20, "the rest": 80}, "shares_of_the_highest_filled_state_percent": {"F 2p": 72, "Hg 5d": 27, "the rest": 1}, "shares_of_the_lowest_empty_state_percent": {"F 2p": 17, "the rest": 83}}, "ground_state": {"method": "r²SCAN", "program": "our DFT code", "energy_above_hull_meV_per_atom": 0, "magnetic_order": "none"}, "notes_on_the_results": {"notes": ["The highest energy at which Rb 4p holds most of the states is −7.80 eV, and the next band begins 3.20 eV above that.", "The rest of the states lies in shells that aren't named, such as most elements' outer s, or in no orbital, as between the atoms. At the conduction-band bottom it is so large that the named shells are a poor description. Most metals' empty p shells aren't projected on, so their neighbours' counts and shares take in part of that weight."]}, "run_times": {"this_property": ["Our DFT code, r²SCAN single point with density of states (22 atoms, 4×4×4 k-mesh, 8×8×8 k-mesh for the density of states): 15 s on 16 vCPUs (AMD EPYC)."]}}